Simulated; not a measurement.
{"formula": "BiTi2TaO8", "space_group": "C2/m", "property": "elastic stiffness", "method": {"name": "r²SCAN, from the stresses under strains of about 1% with the atoms relaxed, at 0 K", "program": "dft", "known_error": "In our tests of r²SCAN on semiconductors and insulators without moments, the bulk modulus was typically 6% from the measured one (167 crystals), and the shear modulus 4%, mostly too high (57)."}, "notes": ["The constants are the independent ones, in Voigt's notation, with x along a and y in the plane of a and b.", "The first three moduli are a polycrystal's, as Hill's means of Reuss's and Voigt's bounds, and they give the sound speeds and the Debye temperature. The hydrostatic bulk modulus is a single crystal's, in the limit of zero pressure. The minimum conductivity is Cahill's estimate of what vibrations alone would carry in the same solid fully disordered, at high temperature, and isn't the crystal's.", "An elastically stable crystal can still have unstable vibrations.", "The values leave out spin–orbit coupling."], "caution": "Some of these results are doubtful; see the notes after them.", "structure": {"cell": {"a": 7.212, "b": 6.452, "c": 6.64, "beta": 96.25}, "sites": [["Bi", "2a", 0, 0, 0], ["Ti", "4i", 0.4474, 0, 0.7638], ["Ta", "2c", 0, 0, 0.5], ["O", "4i", 0.2749, 0, 0.5401], ["O", "4i", 0.3258, 0, 0.9872], ["O", "8j", -0.0022, 0.2131, 0.2819]], "relaxed_in": "r²SCAN", "starting_structure": "a calculated one from the Alexandria database"}, "values": {"bulk_modulus_GPa": 102, "shear_modulus_GPa": 63.8, "young_modulus_GPa": 158, "poisson_ratio": 0.24, "elastically_stable": true, "elastic_constants_GPa": {"C11": 123, "C12": 57.4, "C13": -2.3, "C22": 336, "C23": 158, "C33": 284, "C44": 107, "C55": 53.4, "C66": 42.9, "C15": 30.6, "C25": -31.2, "C35": -3.6, "C46": 1.8}, "density_g_per_cm3": 6.64, "hydrostatic_bulk_modulus_GPa": 74.7, "bulk_modulus_bounds_GPa": [74.7, 130], "shear_modulus_bounds_GPa": [51.5, 76.0], "universal_anisotropy_index": 3.1, "bulk_over_shear_modulus": 1.61, "young_moduli_along_x_y_z_GPa": [81.2, 178, 191], "linear_compressibilities_along_x_y_z_per_TPa": [10.5, -1.49, 4.35], "longitudinal_sound_speed_km_per_s": 5.31, "transverse_sound_speed_km_per_s": 3.1, "mean_sound_speed_km_per_s": 3.44, "debye_temperature_K": 438, "minimum_lattice_thermal_conductivity_W_per_m_K": 1.2}, "ground_state": {"method": "r²SCAN", "program": "dft", "energy_above_hull_meV_per_atom": 114, "magnetic_order": "none"}, "notes_on_the_results": {"notes": ["The crystal is so anisotropic that its polycrystal's moduli are only a rough guide.", "The remaining notes are on the crystal's structure and ground state.", "Without spin–orbit coupling, a wide gap in r²SCAN of an oxide of Bi is typically within about 10% of the measured edge of absorption."]}, "run_times": {"this_property": ["r²SCAN relaxation in a fixed cell for the elastic constants, 9 runs (12 atoms, 128 k-points): from 8 s (3 steps) to 21 s (6 steps) on 16 vCPUs, summing to 2.1 min."]}}